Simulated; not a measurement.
{"material": "amorphous Sb₂₃Te₆₇Se₁₀", "nominal_atomic_percent": {"Sb": 23.0, "Se": 10.0, "Te": 67.0}, "how_its_cells_were_made": "A learned potential (a NEP) cooled 6 melts of about 99 atoms (starting temperature 1200 K) at 0.7 to 2.1 K/ps, under 0.3 GPa, and another, PET-MAD, annealed them. VASP, in r²SCAN+rVV10 without spin, then relaxed each glass's atoms and volume at 0 K. The melts were cooled under a load, which was chosen to bring six trial glasses near their measured densities. So fast a quench leaves more disorder than a real glass has, and the composition may really crystallise or unmix.", "remarks": ["Some of these results are doubtful; see the notes after them."], "cell": "Number 5 of 5. One cell's values scatter about the glass's.", "atoms_in_the_cell": {"Sb": 24, "Se": 10, "Te": 69}, "structure": {"method": "A learned potential's quench, last relaxed in r²SCAN+rVV10 by our DFT code.", "cubic_cell_side_angstrom": 15.252, "positions_angstrom": {"Sb": [[10.96, 13.22, 9.46], [4.16, 6.61, 13.07], [6.81, 10.35, 11.58], [3.07, 5.42, 1.73], [4.96, 6.0, 8.24], [6.28, 8.68, 0.89], [0.81, 9.73, 4.06], [12.98, 15.15, 2.86], [0.2, 2.85, 3.57], [15.16, 14.63, 9.93], [3.26, 9.92, 10.2], [12.02, 8.19, 4.21], [1.84, 13.84, 3.92], [8.48, 13.09, 6.43], [11.45, 2.95, 12.82], [9.81, 3.81, 15.05], [3.75, 14.25, 12.78], [10.13, 6.2, 7.61], [8.13, 8.45, 4.83], [9.36, 3.85, 4.4], [6.55, 1.2, 11.31], [3.13, 1.86, 9.55], [1.23, 6.52, 9.83], [14.49, 12.13, 6.62]], "Se": [[4.14, 1.88, 12.1], [0.06, 0.66, 2.0], [0.41, 2.23, 10.14], [6.26, 13.97, 12.11], [2.65, 2.97, 2.59], [5.29, 8.38, 10.65], [6.14, 11.19, 0.0], [3.39, 5.05, 10.17], [12.24, 0.11, 10.23], [8.74, 14.41, 8.8]], "Te": [[2.51, 8.23, 7.95], [3.82, 11.36, 13.2], [13.1, 11.01, 12.24], [7.61, 4.34, 13.2], [5.22, 11.81, 9.05], [3.05, 12.38, 1.61], [10.76, 9.52, 12.85], [9.92, 0.56, 12.61], [2.35, 11.63, 5.74], [12.59, 12.43, 15.08], [2.51, 2.47, 6.44], [2.36, 7.26, 4.44], [7.65, 5.75, 6.14], [9.22, 1.86, 6.44], [9.79, 3.27, 8.93], [6.51, 2.89, 2.24], [14.1, 8.69, 1.71], [13.69, 6.57, 13.53], [0.08, 11.7, 9.23], [3.36, 4.18, 14.43], [15.02, 4.06, 12.03], [13.19, 1.23, 14.18], [5.37, 0.68, 4.41], [13.42, 4.31, 2.03], [11.55, 11.0, 3.52], [5.95, 1.47, 8.44], [0.13, 14.06, 12.79], [10.49, 9.0, 6.58], [0.14, 5.65, 5.0], [8.62, 0.72, 15.04], [13.19, 1.08, 5.45], [7.89, 8.22, 13.27], [0.19, 15.12, 6.52], [1.7, 7.87, 12.33], [8.92, 9.88, 9.73], [14.59, 12.56, 3.38], [6.66, 3.98, 9.53], [5.92, 5.58, 2.35], [13.69, 9.3, 9.98], [8.61, 11.87, 0.4], [5.43, 11.32, 4.6], [9.56, 7.47, 2.59], [11.7, 12.91, 6.76], [6.06, 2.05, 14.84], [5.25, 8.57, 3.58], [0.45, 4.21, 7.41], [14.27, 9.16, 6.16], [0.95, 11.4, 12.98], [4.43, 4.4, 5.92], [4.13, 14.75, 0.47], [0.1, 6.36, 0.95], [11.38, 10.13, 0.87], [11.25, 6.35, 14.93], [0.23, 12.1, 0.65], [13.12, 5.59, 8.58], [9.36, 12.0, 12.99], [0.34, 2.75, 14.35], [11.66, 5.09, 5.5], [9.26, 14.98, 4.27], [2.8, 14.28, 9.43], [12.23, 6.93, 10.96], [12.53, 2.72, 9.11], [11.28, 2.38, 2.5], [6.97, 14.66, 2.6], [3.61, 8.26, 0.13], [8.17, 11.31, 3.79], [5.61, 13.86, 6.3], [8.47, 6.29, 11.37], [7.05, 10.25, 7.63]]}}, "density": {"method": "The volume that VASP's r²SCAN+rVV10 gave after the learned potential's quench.", "known_error": "It was about 4% under the measured density in 32 chalcogenide glasses and films.", "g_per_cm3": 5.86}, "thermal_conductivity": {"method": "Calculated by the harmonic theory of Allen and Feldman, in r²SCAN+rVV10 without spin, by our plane-wave PAW DFT code. That relaxed the cell's atoms again at its volume, to 0.003 eV/Å, and found its force constants by perturbation theory, at 300 eV and Γ. They were interpolated to 4×4×4 wavevectors. The long-ranged forces of the Born charges are left out in this cell, where the filled and empty levels at that k-point, which may be a defect's, lie within 0.5 eV, and the levels there are smeared by 0.05 eV. A mode's diffusivity sums its couplings to the others by the heat flux, and we gave that sum's delta function a Gaussian's standard deviation of 0.26 meV, which is four spacings of the lower half of the modes. The modes have Bose–Einstein statistics, and the structure is frozen at every temperature. Anharmonicity, the long free paths of sound waves, any electrons' heat and a film's interfaces are left out.", "known_error": "It usually reads low, and it failed its check on changes. For about 35 chalcogenide glasses and films at room temperature, it gave a median of about 0.75 of the measured value, and 0.6 to 1.15 for eight in ten. Most bulk selenides read about 0.7, as did Ge₂Sb₂Te₅, the best-measured film, while one laboratory's films and two Te-rich glasses mostly read high. It followed the changes among bulk Ge–Ga–Se glasses, but among like tellurides it did worse than assuming none. Other temperatures are unchecked, and many such glasses soften or crystallise below 600 K.", "cautions": ["Some of these results are doubtful; see the notes after them."], "at_300_k_w_per_m_k": 0.167, "along_x_y_and_z_at_300_k_w_per_m_k": [0.171, 0.177, 0.152], "by_temperature_w_per_m_k": {"100 K": 0.156, "150 K": 0.162, "200 K": 0.165, "250 K": 0.166, "300 K": 0.167, "400 K": 0.167, "500 K": 0.168, "600 K": 0.168}, "notes_on_the_results": {"cautions": ["In this cell, some interpolated modes away from Γ are imaginary, and are left out."]}}, "notes_on_the_results": {"remarks": ["3 of the 6 melts showed Bragg peaks at first, and ended amorphous only when cooled again, faster.", "1 of the 6 melts ended with crystallites or stacked layers, and is left out."]}, "run_times": ["r²SCAN+rVV10 relaxation, perturbation theory and Allen–Feldman sums in our DFT code (103 atoms): 3,804 s on 16 vCPUs (AMD EPYC)."]}